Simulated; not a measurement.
{"formula": "ZrRh6In5", "space_group": "Cmmm", "property": "plasma frequency and Fermi velocity", "method": {"name": "r²SCAN", "program": "The DFT code and BoltzTraP2 26.3.1", "known_error": "In our tests on 28 metals, its plasma frequencies missed the measured ones by 13% in the median and were mostly too high, most of all in the magnets Fe and FeSn, at 1.7 and 2.6 times the measured."}, "notes": ["BoltzTraP2 interpolated the bands from 430 irreducible k-points. The sums over the Fermi surface are at 300 K, without spin–orbit coupling. The plasma frequency is Drude's, unscreened. All electrons are taken to have one mean free path λ, which isn't calculated. Correlations that make electrons heavier are left out."], "structure": {"cell": {"a": 4.419, "b": 13.262, "c": 6.801}, "sites": [["Zr", "2a", 0, 0, 0], ["Rh", "4l", 0, 0.5, 0.2493], ["Rh", "8n", 0, 0.1663, 0.2494], ["In", "2d", 0, 0, 0.5], ["In", "4i", 0, 0.3335, 0], ["In", "4j", 0, 0.3343, 0.5]], "relaxed_in": "r²SCAN", "starting_structure": "a calculated one from the Alexandria database"}, "values": {"plasma_frequency_eV": 3.66, "rms_fermi_velocity_1e5_m_per_s": 5.39, "resistivity_times_mean_free_path_1e-16_ohm_m2": 20.6, "lowest_plasma_frequency_eV": 2.89, "highest_plasma_frequency_eV": 4.75, "resistivity_times_mean_free_path_along_best_axis_1e-16_ohm_m2": 11.9, "resistivity_times_mean_free_path_along_worst_axis_1e-16_ohm_m2": 34.0}, "ground_state": {"method": "r²SCAN", "program": "dft", "energy_above_hull_meV_per_atom": 0, "magnetic_order": "none"}, "notes_on_the_results": {"notes": ["The plasma frequency is 4.75 eV along c, 3.03 along a and 2.89 along b, with a root mean square of 3.66. On their own k-mesh, these sums have 0.29 states per eV and atom at the Fermi level.", "The resistivity times λ is 11.9 × 10⁻¹⁶ Ω m² along c, 31.3 along a and 34.0 along b, with a harmonic mean of 20.6."]}, "run_times": {"this_property": ["r²SCAN single point with band energies, 5 runs (12 atoms, 216 k-points): from 10 s (bands at 83 k-points) to 23 s (bands at 430 k-points) on 16 vCPUs (AMD EPYC), summing to 85 s.", "BoltzTraP2, band interpolation and Boltzmann transport, 3 runs (12 atoms, 7 bands): from 6 s (192 irreducible k-points) to 7 s (83 irreducible k-points) on 4 vCPUs (AMD EPYC), summing to 19 s.", "Together these used 24 vCPU-minutes."]}}